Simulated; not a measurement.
{"material": "amorphous Ta₂O₅", "defect": "La in place of Ta", "method": "These results are calculated by density functional theory, in the hybrid HSE06 unless a key names another functional. The film is modelled by 6 periodic cells, with no surface, which were chosen from 8 for a low energy and a wide gap. First the learned potential PET-MAD-S 1.6 quenched them from the melt at about 70 K/ps, with springs to keep hot anions from pairing. r²SCAN then aged each by keeping whichever of over 100 local disturbances lowered it, and r²SCAN+rVV10 relaxed it to zero stress. Plain r²SCAN then relaxed its atoms once more. Each site is a random Ta atom of a cell. The film only relaxes about the defect, and isn't melted or annealed with it, so an impurity that was there during growth may be bonded otherwise. Our plane-wave PAW DFT code relaxed each charge at fixed volume and spin, first in r²SCAN (500 eV) from distorted starts and from the neighbouring charges' structures, and then in HSE06 (450 eV) from the best of those, at Γ. Spin–orbit coupling and zero-point motion are left out. Charged cells have Kumagai and Oba's correction, and vertical levels that of Gake et al., both in our own code, with the film's dielectric constants from perturbation theory in r²SCAN, at Γ in one to three of its cells.", "known_error": "In our tests, mostly on vacancies, H and main-group guests in oxides and nitrides, a site's thermodynamic level in HSE06 moved by 0.05 eV in VASP at the same structures (root mean square), by 0.2 in a cell four times as large, and by 0.2 with 60% more starts, which moved a mean of six sites by 0.1. Most hardly moved, and a few by 1 eV or more. Those starts moved HSE06's vertical levels by 0.4 eV, and formation energies in both HSE06 and r²SCAN by 0.2, apart from two sites in Si₃N₄. Where we compared them, HSE06's gaps of such cells lay from about 1.5 eV under measured ones (SiO₂ and AlN) to about 1 over (Nb₂O₅), so whether a level near an edge is in a real film's gap isn't settled.", "check_against_measurements": "In HSE06, eleven vertical levels in amorphous oxides were 0.9 eV from measured absorption, photoemission and detrapping energies (root mean square), which misses our bar of 0.6, though an absorption also has the attraction that these leave out. The error in a change was 1.2 eV, against 2.1 for predicting none. HSE06's thermodynamic levels in two silicate glasses failed against redox potentials in melts: under 80% of pairs were in order, and changes were worse than predicting none. A melt compensates each charge and these cells don't, and the errors follow the defect's charge, by about 1 eV for each unit.", "definitions": "A level is the Fermi level at which two relaxed charges are equal in energy, whatever barrier lies between them. A vertical level keeps the atoms of its first charge, and has no attraction between electron and hole. Each method's edges are its own highest filled and lowest empty levels of the same cell with nothing added. They can be tail states, and they and the film's own traps can lie on the miscoordinated atoms that a fast quench leaves. U is the level at which a charge gains an electron less that at which it loses one. It is given only at sites where every carrier is on or beside the defect, and the spin on the La changes in both steps with no bond between anions made or broken, so its mean needn't be the difference of the mean levels. A carrier counts as spread if under about half of it lies in a sphere of 15 atoms' volume. So small a cell can't hold a shallow, hydrogen-like state. A state with no unpaired electron is spin-restricted. Each method has its own state of each charge, which is the lowest that it found, except that one with a spread carrier has to be 0.7 eV lower to count, and one with a carrier trapped elsewhere 0.5 eV. Charges that weren't tried can be lower, as the film itself can trap further carriers. A bond is any contact within 0.45 Å of the covalent radii's sum that no third atom bridges at over 80°. Formation energies have the Fermi level at the method's own valence edge, and exchange atoms with double hcp La and bcc Ta. They leave out what the glass itself gained, where undoing the defect shows a gain. If the La held all the change, its formal valence would be the charge plus 5. An atom's spin or share is that in its Voronoi cell.", "charges_tried": ["0", "−1", "−2"], "site": "1 of 6", "place_angstrom": [3.16, 1.22, 9.7], "bonds_of_the_Ta_that_was_there_in_r2scan": "O at 1.84, O at 1.89, O at 2.00, O at 2.01, O at 2.03, O at 2.13 Å", "the_host_cells_atoms_by_number_of_bonds_in_r2scan": {"O": {"2": 53, "3": 22}, "Ta": {"5": 9, "6": 20, "7": 1}}, "structure_before_relaxing_made_from_the_r2scan_host": {"lattice_angstrom": [[11.413, -0.349, -0.217], [-0.349, 11.32, 0.13], [-0.217, 0.13, 11.125]], "positions_angstrom": {"O1": [8.39, 8.03, 9.64], "O2": [5.21, 3.06, 1.51], "O3": [7.69, 10.3, 8.72], "O4": [4.25, 1.83, 8.13], "O5": [6.27, 1.08, 4.28], "O6": [5.85, 6.81, 9.1], "O7": [4.13, 5.44, 6.31], "O8": [10.69, 1.02, 4.06], "O9": [8.63, 0.53, 6.04], "O10": [5.92, 9.08, 10.5], "O11": [3.2, 9.25, 10.87], "O12": [-0.06, 3.34, 7.17], "O13": [9.57, 10.36, 0.02], "O14": [6.86, 10.73, 1.04], "O15": [0.57, 10.47, 2.25], "O16": [1.5, 1.7, 1.94], "O17": [8.65, 8.27, 1.44], "O18": [6.28, 3.87, 9.94], "O19": [6.14, 5.51, 0.68], "O20": [3.11, 7.39, 8.04], "O21": [9.28, 5.94, 2.8], "O22": [1.87, -0.03, 10.65], "O23": [9.98, 3.54, 9.46], "O24": [7.25, 4.32, 3.04], "O25": [9.88, 3.52, 2.8], "O26": [8.43, 2.85, 4.96], "O27": [3.79, 1.83, 3.54], "O28": [4.26, 0.06, 5.82], "O29": [0.79, 9.4, 8.11], "O30": [2.76, 4.32, 2.14], "O31": [4.85, 0.27, 10.2], "O32": [7.99, 2.65, 7.74], "O33": [5.07, 8.6, 1.82], "O34": [8.62, 4.3, 0.26], "O35": [10.56, 4.83, 5.13], "O36": [10.38, 7.06, 7.51], "O37": [-0.1, 9.56, 10.89], "O38": [4.64, -0.11, 1.82], "O39": [7.36, 7.9, 7.12], "O40": [9.51, 7.58, 5.26], "O41": [2.03, 5.76, 4.74], "O42": [10.84, 8.05, 3.03], "O43": [1.51, 5.67, 7.2], "O44": [3.31, 2.27, -0.01], "O45": [3.38, 6.04, 10.67], "O46": [-0.06, 10.22, 5.11], "O47": [5.37, 9.81, 4.08], "O48": [7.79, 2.05, 1.37], "O49": [1.08, 4.5, 9.56], "O50": [0.58, 5.94, 2.25], "O51": [5.66, 3.14, 6.14], "O52": [4.26, 6.37, 3.05], "O53": [8.23, 5.36, 8.29], "O54": [10.3, 0.76, 1.53], "O55": [6.51, 0.71, 7.27], "O56": [1.75, 1.97, 8.68], "O57": [1.31, 8.18, 5.63], "O58": [0.87, 3.44, 4.14], "O59": [4.16, 7.89, 5.22], "O60": [0.0, 1.75, 10.65], "O61": [-0.08, 3.71, 1.16], "O62": [7.08, 7.5, 3.71], "O63": [2.76, 10.75, 8.67], "O64": [1.24, 7.51, 9.92], "O65": [10.34, 6.47, 0.13], "O66": [8.16, 1.45, 9.95], "O67": [2.15, 7.98, 2.87], "O68": [8.76, 9.84, 3.85], "O69": [7.89, 5.47, 5.55], "O70": [9.85, 9.88, 6.76], "O71": [5.2, 9.53, 7.87], "O72": [10.32, 0.97, 8.2], "O73": [2.59, 10.44, 4.03], "O74": [3.85, 4.58, 8.75], "O75": [2.52, 3.27, 6.22], "Ta76": [1.1, 9.34, 3.69], "Ta77": [3.37, 2.61, 1.91], "Ta78": [4.61, 0.02, 3.74], "Ta79": [1.64, 9.44, 9.86], "Ta80": [-0.04, 2.52, 2.77], "Ta81": [8.88, 4.51, 4.22], "Ta82": [5.29, 7.96, 3.55], "Ta83": [5.01, 10.03, 0.52], "Ta84": [5.13, 5.49, 10.12], "Ta85": [-0.27, 8.85, 6.7], "Ta86": [9.63, 10.88, 5.09], "Ta87": [9.72, 8.22, -0.1], "Ta88": [4.08, 3.7, 7.03], "Ta89": [6.92, 3.82, 1.33], "Ta90": [2.92, 6.97, 6.23], "Ta91": [0.11, 2.85, 9.08], "Ta92": [0.8, 4.33, 5.88], "Ta93": [10.36, 4.92, 1.32], "Ta94": [4.39, 11.24, 7.65], "Ta95": [8.16, 3.8, 9.28], "Ta96": [2.38, 6.06, 2.94], "Ta97": [8.63, 6.63, 6.84], "Ta98": [8.56, 0.57, 0.56], "Ta99": [8.53, 0.69, 8.09], "Ta100": [6.61, 8.67, 8.83], "Ta101": [0.32, 0.05, 0.55], "Ta102": [9.0, 7.9, 3.32], "Ta103": [2.12, 6.02, 9.21], "Ta104": [7.01, 1.89, 5.72], "La105": [3.16, 1.22, 9.7]}}, "gap_in_hse06_ev": 4.85, "gap_in_r2scan_ev": 3.75, "levels": [{"charges": "0/−1", "above_valence_edge_in_hse06_ev": 2.3, "below_conduction_edge_in_hse06_ev": 2.55, "above_valence_edge_in_r2scan_ev": 1.36, "notes_on_hse06": ["Here the spin changes on the atoms beside the La, and hardly on the La itself."]}, {"charges": "−1/−2", "above_valence_edge_in_hse06_ev": 1.32, "below_conduction_edge_in_hse06_ev": 3.53, "above_valence_edge_in_r2scan_ev": 0.44, "notes_on_hse06": ["Here the spin changes on the atoms beside the La, and hardly on the La itself."]}, {"charges": "0/−2", "above_valence_edge_in_hse06_ev": 1.81, "below_conduction_edge_in_hse06_ev": 3.04, "above_valence_edge_in_r2scan_ev": 0.9}], "vertical_levels": [{"from_charge": "−1", "to_charge": "−2", "above_valence_edge_in_hse06_ev": 3.48, "below_conduction_edge_in_hse06_ev": 1.37}], "states_in_hse06": [{"charge": "0", "unpaired_electrons": 0, "carriers": "on or beside the defect", "lowest_of_the_charges_tried_at_fermi_levels": "below 1.81 eV", "formation_energy_in_r2scan_ev": 3.06, "bonds_of_the_added_La": "O at 2.35, O at 2.38, O at 2.39, O at 2.39, O at 2.46, O at 2.65, O at 2.78, O at 2.99 Å", "new_bonds_between_anions": ["O2–O44 at 1.48 Å"], "other_minima": [{"uncorrected_energy_over_this_in_hse06_ev": 0.5, "unpaired_electrons": 0}, {"uncorrected_energy_over_this_in_hse06_ev": 1.36, "unpaired_electrons": 2, "carriers": "some trapped elsewhere in the film"}], "unpaired_electrons_tried_in_either_method": [0, 2], "starts": {"HSE06": 4, "r²SCAN": 18}, "largest_force_ev_per_angstrom": 0.025, "relaxed_positions_of_atoms_that_moved_over_0.15_angstrom": {"O1": [8.48, 7.79, 9.73], "O2": [4.79, 2.59, 1.09], "O3": [7.82, 10.04, 8.67], "O4": [4.06, 1.41, 7.83], "O5": [6.29, 0.7, 4.36], "O6": [5.94, 6.54, 8.94], "O7": [3.94, 5.22, 6.93], "O8": [10.26, 1.03, 3.65], "O9": [8.57, 0.58, 5.86], "O10": [6.03, 8.84, 10.44], "O11": [3.3, 9.1, 10.99], "O12": [-0.19, 3.32, 7.24], "O14": [6.94, 10.78, 0.92], "O15": [0.43, 10.76, 2.26], "O16": [1.59, 2.06, 2.19], "O18": [6.81, 3.9, 9.99], "O19": [5.81, 5.16, 0.54], "O20": [2.72, 7.54, 7.97], "O21": [9.43, 6.02, 2.98], "O22": [2.0, -0.21, 10.88], "O23": [9.91, 3.19, 9.66], "O24": [7.16, 4.42, 2.82], "O26": [8.01, 2.85, 4.83], "O27": [4.06, 1.71, 3.64], "O28": [4.35, -0.39, 5.84], "O29": [0.55, 9.69, 8.28], "O30": [3.11, 4.41, 3.27], "O31": [5.13, -0.03, 9.99], "O32": [8.09, 2.4, 7.41], "O33": [5.64, 8.54, 1.76], "O34": [8.8, 4.83, 0.58], "O35": [10.21, 4.84, 5.35], "O36": [10.58, 7.15, 7.41], "O38": [4.78, -0.42, 1.85], "O39": [7.67, 7.64, 7.2], "O40": [9.56, 7.75, 5.23], "O41": [1.66, 5.86, 4.97], "O42": [10.8, 8.31, 2.94], "O43": [1.3, 5.63, 7.29], "O44": [3.66, 3.36, 0.52], "O45": [3.31, 5.85, 10.03], "O46": [-0.2, 10.52, 5.15], "O47": [5.03, 9.38, 4.16], "O48": [7.82, 2.16, 1.02], "O49": [0.71, 4.71, 9.69], "O50": [0.9, 5.95, 2.37], "O51": [5.33, 2.89, 6.13], "O52": [4.16, 6.54, 2.36], "O53": [8.67, 5.09, 8.01], "O54": [10.39, 1.01, 1.07], "O55": [6.56, 0.47, 7.28], "O56": [2.08, 2.78, 8.54], "O57": [1.13, 8.55, 5.61], "O58": [0.5, 3.38, 4.25], "O59": [3.86, 7.09, 4.79], "O60": [0.68, 1.79, 10.6], "O61": [-0.08, 3.91, 1.19], "O62": [7.13, 7.34, 3.7], "O63": [2.86, 10.35, 8.67], "O64": [1.1, 7.64, 10.1], "O65": [10.63, 6.66, 0.35], "O66": [8.1, 1.2, 9.6], "O67": [2.1, 8.21, 3.04], "O68": [8.52, 9.82, 3.77], "O69": [7.74, 5.56, 5.42], "O70": [9.65, 10.15, 6.76], "O71": [5.36, 9.2, 7.8], "O72": [10.44, 0.9, 8.36], "O73": [2.41, 10.74, 3.97], "O74": [4.5, 3.68, 8.95], "O75": [2.3, 3.34, 6.04], "Ta76": [1.01, 9.5, 3.82], "Ta77": [3.28, 2.83, 2.44], "Ta78": [4.62, -0.21, 3.75], "Ta80": [-0.24, 2.62, 2.64], "Ta81": [8.58, 4.46, 4.16], "Ta82": [5.35, 7.74, 3.34], "Ta83": [5.14, 9.89, 0.4], "Ta84": [5.09, 5.22, 9.87], "Ta85": [-0.32, 9.14, 6.8], "Ta86": [9.45, 10.94, 4.87], "Ta88": [3.72, 3.19, 7.19], "Ta89": [7.26, 3.98, 1.01], "Ta90": [2.87, 6.6, 6.37], "Ta92": [0.54, 4.33, 5.86], "Ta93": [10.56, 5.19, 1.53], "Ta94": [4.44, 10.89, 7.71], "Ta95": [8.31, 3.5, 8.88], "Ta96": [2.53, 6.34, 3.25], "Ta97": [8.91, 6.46, 6.65], "Ta98": [8.58, 0.57, 0.25], "Ta99": [8.77, 0.3, 7.83], "Ta100": [6.74, 8.4, 8.8], "Ta103": [1.7, 6.2, 9.17], "Ta104": [6.79, 1.74, 5.78], "La105": [3.41, 1.57, 10.11]}}, {"charge": "−1", "unpaired_electrons": 1, "carriers": "on or beside the defect", "formation_energy_in_r2scan_ev": 4.42, "correction_included_in_hse06_ev": -0.07, "bonds_of_the_added_La": "O at 2.35, O at 2.36, O at 2.37, O at 2.39, O at 2.40, O at 2.66, O at 2.78, O at 3.05 Å", "atoms_with_most_spin": [{"atom": "O44", "spin": 0.58, "from_the_added_atom_angstrom": 2.3, "bonds": "Ta at 1.95, La at 2.35 Å"}, {"atom": "O2", "spin": 0.44, "from_the_added_atom_angstrom": 3.4, "bonds": "Ta at 2.02, Ta at 2.08 Å"}], "other_minima": [{"uncorrected_energy_over_this_in_hse06_ev": 0.12, "unpaired_electrons": 1}, {"uncorrected_energy_over_this_in_hse06_ev": 0.35, "unpaired_electrons": 1, "carriers": "some trapped elsewhere in the film"}], "unpaired_electrons_tried_in_either_method": [1], "starts": {"HSE06": 4, "r²SCAN": 12}, "largest_force_ev_per_angstrom": 0.03, "relaxed_positions_of_atoms_that_moved_over_0.15_angstrom": {"O1": [8.48, 7.82, 9.74], "O2": [5.28, 2.88, 1.53], "O3": [7.82, 10.07, 8.69], "O4": [4.07, 1.43, 7.81], "O5": [6.29, 0.72, 4.36], "O6": [5.95, 6.56, 8.91], "O7": [3.94, 5.25, 6.88], "O8": [10.31, 1.02, 3.64], "O9": [8.6, 0.63, 5.87], "O10": [6.01, 8.86, 10.43], "O11": [3.29, 9.13, 10.97], "O12": [-0.19, 3.32, 7.25], "O14": [6.93, 10.81, 0.9], "O15": [0.49, 10.8, 2.26], "O16": [1.67, 2.19, 2.25], "O18": [6.74, 3.86, 10.04], "O19": [5.86, 5.32, 0.51], "O20": [2.74, 7.55, 7.94], "O21": [9.43, 6.04, 2.99], "O22": [1.99, -0.2, 10.83], "O23": [9.91, 3.23, 9.66], "O24": [7.19, 4.47, 2.88], "O26": [8.02, 2.87, 4.85], "O27": [4.03, 1.69, 3.66], "O28": [4.37, -0.37, 5.84], "O29": [0.53, 9.7, 8.28], "O30": [3.19, 4.45, 3.32], "O31": [5.12, -0.01, 9.95], "O32": [8.08, 2.43, 7.45], "O33": [5.6, 8.57, 1.73], "O34": [8.71, 4.74, 0.65], "O35": [10.21, 4.89, 5.42], "O36": [10.57, 7.15, 7.42], "O38": [4.75, -0.38, 1.82], "O39": [7.69, 7.67, 7.2], "O40": [9.55, 7.76, 5.24], "O41": [1.63, 5.88, 4.95], "O42": [10.74, 8.38, 2.93], "O43": [1.32, 5.65, 7.3], "O44": [3.45, 3.27, 0.49], "O45": [3.34, 5.89, 10.03], "O46": [-0.21, 10.53, 5.16], "O47": [5.03, 9.4, 4.12], "O48": [7.91, 2.17, 1.07], "O49": [0.73, 4.73, 9.69], "O50": [0.88, 5.87, 2.3], "O51": [5.35, 2.92, 6.12], "O52": [4.07, 6.61, 2.31], "O53": [8.59, 5.1, 8.06], "O54": [10.43, 0.99, 1.09], "O55": [6.57, 0.49, 7.28], "O56": [2.07, 2.77, 8.54], "O57": [1.1, 8.55, 5.61], "O58": [0.48, 3.38, 4.3], "O59": [3.85, 7.12, 4.77], "O60": [0.67, 1.8, 10.61], "O61": [-0.15, 3.87, 1.16], "O63": [2.85, 10.34, 8.63], "O64": [1.1, 7.65, 10.08], "O65": [10.59, 6.65, 0.36], "O66": [8.11, 1.24, 9.63], "O67": [2.01, 8.19, 3.04], "O68": [8.49, 9.84, 3.8], "O69": [7.75, 5.59, 5.41], "O70": [9.63, 10.17, 6.77], "O71": [5.38, 9.22, 7.79], "O72": [10.44, 0.91, 8.38], "O73": [2.42, 10.7, 3.99], "O74": [4.48, 3.73, 8.93], "O75": [2.3, 3.37, 6.05], "Ta76": [0.98, 9.51, 3.82], "Ta77": [3.47, 2.92, 2.41], "Ta78": [4.6, -0.18, 3.74], "Ta80": [-0.15, 2.63, 2.63], "Ta81": [8.64, 4.48, 4.19], "Ta82": [5.3, 7.75, 3.31], "Ta83": [5.13, 9.92, 0.39], "Ta84": [5.12, 5.26, 9.87], "Ta85": [-0.34, 9.14, 6.8], "Ta86": [9.45, 10.97, 4.87], "Ta88": [3.74, 3.22, 7.18], "Ta89": [7.04, 3.9, 1.13], "Ta90": [2.87, 6.63, 6.33], "Ta92": [0.55, 4.33, 5.88], "Ta93": [10.41, 5.12, 1.47], "Ta94": [4.44, 10.91, 7.71], "Ta95": [8.27, 3.5, 8.94], "Ta96": [2.44, 6.31, 3.19], "Ta97": [8.91, 6.45, 6.68], "Ta98": [8.6, 0.6, 0.28], "Ta99": [8.77, 0.34, 7.83], "Ta100": [6.75, 8.43, 8.79], "Ta103": [1.73, 6.21, 9.16], "Ta104": [6.79, 1.75, 5.78], "La105": [3.39, 1.6, 10.11]}}, {"charge": "−2", "unpaired_electrons": 0, "lowest_of_the_charges_tried_at_fermi_levels": "above 1.81 eV", "formation_energy_in_r2scan_ev": 4.86, "correction_included_in_hse06_ev": -0.02, "bonds_of_the_added_La": "O at 2.22, O at 2.31, O at 2.37, O at 2.40, O at 2.60, O at 2.61, O at 2.78 Å", "other_minima": [{"uncorrected_energy_over_this_in_hse06_ev": 0.22, "unpaired_electrons": 0}], "unpaired_electrons_tried_in_either_method": [0], "starts": {"HSE06": 2, "r²SCAN": 9}, "largest_force_ev_per_angstrom": 0.008, "relaxed_positions_of_atoms_that_moved_over_0.15_angstrom": {"O2": [4.99, 3.22, 1.15], "O4": [4.23, 1.78, 7.76], "O5": [6.43, 0.92, 4.32], "O6": [5.94, 6.77, 8.9], "O8": [10.63, 1.05, 4.25], "O10": [5.96, 8.91, 10.43], "O12": [-0.05, 3.36, 7.34], "O15": [0.65, 10.68, 2.19], "O16": [1.51, 1.98, 2.76], "O19": [6.22, 5.58, 0.52], "O22": [1.66, -0.12, 10.33], "O24": [7.11, 4.31, 2.97], "O25": [9.68, 3.56, 2.84], "O27": [4.14, 1.84, 3.53], "O28": [4.42, -0.09, 5.78], "O30": [2.65, 4.46, 2.16], "O31": [5.14, 0.05, 9.93], "O33": [5.18, 8.5, 1.75], "O35": [10.2, 4.92, 5.48], "O37": [-0.15, 9.4, 10.94], "O38": [4.85, -0.24, 1.79], "O39": [7.61, 7.82, 7.15], "O42": [10.81, 8.24, 2.9], "O43": [1.44, 5.79, 7.25], "O44": [2.88, 1.73, 0.65], "O45": [3.48, 6.04, 10.47], "O48": [7.52, 2.01, 1.25], "O49": [1.09, 4.61, 9.67], "O50": [0.47, 6.02, 2.32], "O51": [5.61, 3.13, 5.96], "O54": [10.09, 0.86, 1.71], "O56": [1.98, 2.25, 9.01], "O58": [0.44, 3.71, 4.34], "O60": [-0.01, 1.77, 10.88], "O61": [-0.11, 3.71, 1.33], "O63": [2.89, 10.35, 8.47], "O69": [7.65, 5.55, 5.48], "O71": [5.43, 9.53, 7.75], "O72": [10.43, 0.94, 8.34], "O74": [4.08, 4.32, 8.7], "O75": [2.36, 3.39, 6.17], "Ta77": [3.24, 2.67, 2.13], "Ta80": [-0.23, 2.53, 2.95], "Ta81": [8.68, 4.54, 4.26], "Ta83": [5.09, 9.95, 0.41], "Ta84": [5.23, 5.51, 9.97], "Ta88": [4.01, 3.58, 6.92], "Ta91": [0.29, 2.8, 9.23], "Ta92": [0.61, 4.44, 6.03], "Ta95": [8.3, 3.74, 9.33], "Ta97": [8.75, 6.46, 6.77], "Ta100": [6.74, 8.66, 8.76], "Ta101": [0.37, -0.11, 0.37], "La105": [4.1, 2.11, 10.1]}}]}